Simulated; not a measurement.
{"formula": "As2Se3", "space_group": "C2/m", "property": "a dopant's or impurity's charge states, levels and formation energy", "of": {"defect": "P on As's site", "site": ["As", "4i", 0.1153, 0, 0.4327]}, "series": ["Guests on As's site in As2Se3 (C2/m)", "P on As's site in different crystals"], "results": {"r²SCAN+rVV10": {"method": {"name": "r²SCAN+rVV10 supercell at one k-point, searched from several starting structures in PBEsol, corrected for its size, and set against HSE06's band edges, with the energies of the states that are stable or nearly so from a larger supercell of 100 atoms at four k-points", "program": "VASP 6.6.1 for the supercells and the alignment of the band edges, and our DFT code for the host's permittivities, gap in HSE06 and competing phases, with our own scripts for the search, the relaxations and the size correction", "known_error": "As it's run here, against 16 measured levels of s and p elements on a site (12 in Si or Ge), this method was 0.09 eV off on average, or 7% of the gap (34% at worst), where guessing mid-gap is 31% off. That passed our mark. It gave no value for 2 more. For impurities of all sorts it missed our pass mark in Ge, since it lacked over a fifth of the levels and it often mistook the change from one guest to another: 29 levels were 24% of the gap off on average, and mostly too high. The tests of the method as it's run here weren't blind: the calculation, and our rules for which values count, were refined after results on those cases had been seen, though nothing was fitted to them. Formation energies were checked only for 8 interstitial 3d metals in Si, and were 0.43 eV (16%) from measured ones on average, and mostly too low.", "formation_energies": "They are VASP's, all lowered by 0.01 eV, which is our DFT code's difference from it on single points at a charge of 0, each with its own elements. That is because VASP's PAW files here are lighter."}, "values": {"host_band_gap_in_HSE06_eV": 1.06, "stable_charges": [0, -2, -4], "further_charges_may_be_stable": true, "transition_levels": [{"charges": "0/-2", "above_valence_band_eV": 0.9, "below_conduction_band_eV": 0.16}, {"charges": "-2/-4", "above_valence_band_eV": 0.96, "below_conduction_band_eV": 0.1}], "formation_energy_with_fermi_level_at_valence_band_top_eV": {"0": 0.22, "-2": 2.02, "-3": 3.5, "-4": 3.93}, "formation_energy_with_fermi_level_in_mid_gap_eV": 0.22, "growth_for_these_energies": {"favours_the_defect": "most", "chemical_potentials_from_elements_at_0_K_eV": {"P": -0.09, "As": -0.2}, "in_equilibrium_with": ["solid PSe from the Materials Project", "solid As₂P₃Se₉ (structure from our own calculations)"]}}, "bader_charges": {"method": "Bader's partition of r²SCAN+rVV10's density in our DFT code, on VASP's structures and spins, in units of e. They are usually much smaller than formal charges.", "by_the_cell's_charge": {"0": {"atom_that_it_replaces": 0.54, "nearest_neighbours": [{"element": "Se", "count": 3, "mean_charge": -0.34, "in_the_perfect_crystal": -0.39}]}, "−2": {"guest": 0.17, "atom_that_it_replaces": 0.54, "nearest_neighbours": [{"element": "As", "count": 1, "mean_charge": 0.41, "in_the_perfect_crystal": 0.54}, {"element": "Se", "count": 2, "mean_charge": -0.37, "in_the_perfect_crystal": -0.4}]}, "−4": {"guest": 0.13, "atom_that_it_replaces": 0.54, "nearest_neighbours": [{"element": "As", "count": 1, "mean_charge": 0.38, "in_the_perfect_crystal": 0.54}, {"element": "Se", "count": 2, "mean_charge": -0.4, "in_the_perfect_crystal": -0.4}]}}}, "second_code": {"method": "Our DFT code repeated the stable states in r²SCAN+rVV10 as single points on VASP's structures and spins, with its own PAW files and its own energies of the elements. It then searched each for a lower electronic state, with the spin free and the atoms held. The structures, the band edges, any change in a larger supercell and any hydrogen-like estimate are taken from the first calculation, so those aren't checked.", "levels_above_valence_band": {"(−2/−4)": {"VASP_eV": 0.96, "dft_eV": 0.95, "difference_as_percent_of_the_gap": -0.4}}, "formation_energy_from_the_elements_in_mid_gap": {"VASP_eV": 0.34, "dft_eV": 0.33, "difference_as_percent": -2.4}, "search_by_charge": {"0": "It found no state more than 0.05 eV lower.", "−2": "It found no state more than 0.05 eV lower.", "−4": "It found no state more than 0.05 eV lower."}}}, "HSE06": {"method": {"name": "HSE06 supercell at one k-point, with the atoms relaxed from where r²SCAN+rVV10 left them after a search in PBEsol, and corrected for its size, with r²SCAN+rVV10's changes of energy in a larger supercell of 100 atoms at four k-points", "program": "Our DFT code, after the semilocal runs in VASP 6.6.1, with our own scripts for the search, the relaxations and the size correction", "known_error": "As it's run here, against 18 measured levels of s and p elements on a site (13 in Si or Ge), this method was 0.08 eV off on average, or 9% of the gap (36% at worst), and mostly too high, where guessing mid-gap is 32% off. That passed our mark. For impurities of all sorts it missed our pass mark in Ge, since it lacked over a fifth of the levels and it often mistook the change from one guest to another: 30 levels were 24% of the gap off on average, and mostly too high. The tests of the method as it's run here weren't blind: the calculation, and our rules for which values count, were refined after results on those cases had been seen, though nothing was fitted to them."}, "values": {"host_band_gap_eV": 1.02, "stable_charges": null, "transition_levels": [{"charges": "0/-2", "above_valence_band_eV": null, "below_conduction_band_eV": null}, {"charges": "-2/-4", "above_valence_band_eV": 0.95, "below_conduction_band_eV": 0.08}]}}, "DD-RSH-CAM": {"method": {"name": "DD-RSH-CAM supercell at one k-point, with the atoms relaxed from where r²SCAN+rVV10 left them after a search in PBEsol, and corrected for its size, with r²SCAN+rVV10's changes of energy in a larger supercell of 100 atoms at four k-points", "program": "Our DFT code, after the semilocal runs in VASP 6.6.1, with our own scripts for the search, the relaxations and the size correction", "known_error": "As it's run here, against 16 measured levels of s and p elements on a site (13 in Si or Ge), this method was 0.10 eV off on average, or 10% of the gap (42% at worst), and mostly too high, where guessing mid-gap is 31% off. That passed our mark. It gave no value for 2 more. For impurities of all sorts it missed our pass mark in Ge, since it lacked over a fifth of the levels and it often mistook the change from one guest to another: 30 levels were 23% of the gap off on average, and mostly too high. The tests of the method as it's run here weren't blind: the calculation, and our rules for which values count, were refined after results on those cases had been seen, though nothing was fitted to them."}, "values": {"host_band_gap_eV": 0.94, "stable_charges": null, "transition_levels": [{"charges": "0/-2", "above_valence_band_eV": null, "below_conduction_band_eV": null}, {"charges": "-2/-4", "below_conduction_band_eV": 0.02}]}}}, "formation_energy_from_the_elements_in_mid_gap": {"about": "The guest comes from its element at 0 K, and any atom that it replaces returns to its own, so no compound limits their chemical potentials. The Fermi level is in the middle of HSE06's gap, and each method has its own lowest charge there. The elements have r²SCAN's structures and magnetic orders in each method, but for weak moments and moves worth under 0.05 eV, and any change that r²SCAN found in a larger supercell is added in each. Unless it's noted otherwise, the r²SCAN and rev-vdW-DF2 values are VASP's, shifted by our DFT code's difference from it on single points in r²SCAN. The HSE06 value comes from the same code and supercells as its levels, with no dispersion forces. The rev-vdW-DF2 value comes from single points in VASP on r²SCAN's structures and spins, at each charge within 0.5 eV of the lowest in r²SCAN. HSE06's and rev-vdW-DF2's formation energies haven't been checked against measurements.", "r²SCAN+rVV10": {"program": "VASP, shifted towards our DFT code", "charge": 0, "energy_eV": 0.33}, "HSE06": {"no_value": "It isn't settled in this method."}, "rev-vdW-DF2": {"program": "VASP, shifted towards our DFT code", "charge": 0, "energy_eV": 0.33}, "agreement": {"on_the_sign": "they agree", "spread_eV": 0.0, "spread_as_percent_of_the_mean_size": 0}}, "explaining_quantities": {"about": "These are for the first supercell, and the charges that came out stable, except those whose energy is only an estimate. Each functional relaxes from the last one's structure, and stops once it's predicted to gain under 8 meV more (16 in r²SCAN, after its first step), so distances may be a few hundredths of an Å off its own minimum, or still the last one's. One k-point can split bonds that should be equal, by as much as 6% for a soft centre in a narrow gap, and so a splitting of that size doesn't show a real distortion. A guest's move off its site may be false too. Orbitals are Kohn–Sham ones at the supercell's one k-point, which misses the band edges, and count from that functional's own valence-band top with no correction for the cell's charge, so they aren't transition levels. The nearest atoms needn't all be bonded.", "host_band_edges_on_r²SCAN+rVV10's_structure_with_the_mean_potentials_aligned": {"r²SCAN+rVV10": {"valence_band_top_eV": 0.0, "conduction_band_bottom_eV": 0.74}, "HSE06": {"conduction_band_bottom_eV": 0.91}}, "host_static_permittivity_in_r²SCAN_principal_values": [13.2, 77.5, 100.7], "r²SCAN+rVV10": {"moments_and_shares": "within VASP's atomic spheres", "nearest_atoms_of_the_replaced_atom_Å": {"Se": [2.4, 2.51, 2.51]}, "by_charge": {"0": {"nearest_atoms_Å": {"Se": [2.28, 2.36, 2.36]}, "guest_off_its_site_Å": 0.12, "largest_move_of_a_host_atom_Å": 0.1, "the_cell's_moment_μB": 0, "highest_filled_orbital": {"eV": -0.14, "percent_on_the_guest": 1}, "lowest_empty_orbital": {"eV": 0.95, "percent_on_the_guest": 2}}, "-2": {"nearest_atoms_Å": {"Se": [2.29, 2.31], "As": [2.36]}, "guest_off_its_site_Å": 0.69, "largest_move_of_a_host_atom_Å": 0.77, "the_cell's_moment_μB": 0, "highest_filled_orbital": {"eV": -0.07, "percent_on_the_guest": 3}, "lowest_empty_orbital": {"eV": 1.07, "percent_on_the_guest": 0}}, "-4": {"nearest_atoms_Å": {"Se": [2.27, 2.31], "As": [2.35]}, "guest_off_its_site_Å": 0.71, "largest_move_of_a_host_atom_Å": 0.75, "the_cell's_moment_μB": 0, "highest_filled_orbital": {"eV": 0.16, "percent_on_the_guest": 0}, "lowest_empty_orbital": {"eV": 1.05, "percent_on_the_guest": 1}}}}, "HSE06": {"moments_and_shares": "Hirshfeld's and Voronoi's, in our DFT code", "nearest_atoms_of_the_replaced_atom_Å": {"Se": [2.38, 2.49, 2.49]}, "by_charge": {"0": {"is_settled": false, "nearest_atoms_Å": {"Se": [2.27, 2.35, 2.35]}, "guest_off_its_site_Å": 0.12, "largest_move_of_a_host_atom_Å": 0.1, "the_cell's_moment_μB": 0, "highest_filled_orbital": {"eV": -0.16, "percent_on_the_guest": 1}, "lowest_empty_orbital": {"eV": 1.3, "percent_on_the_guest": 4}}, "-2": {"is_settled": false, "nearest_atoms_Å": {"Se": [2.27, 2.29], "As": [2.34]}, "guest_off_its_site_Å": 0.71, "largest_move_of_a_host_atom_Å": 0.77, "the_cell's_moment_μB": 0, "highest_filled_orbital": {"eV": -0.11, "percent_on_the_guest": 3}, "lowest_empty_orbital": {"eV": 1.42, "percent_on_the_guest": 0}}, "-4": {"is_settled": false, "nearest_atoms_Å": {"Se": [2.26, 2.3], "As": [2.34]}, "guest_off_its_site_Å": 0.72, "largest_move_of_a_host_atom_Å": 0.76, "the_cell's_moment_μB": 0, "highest_filled_orbital": {"eV": 0.03, "percent_on_the_guest": 0}, "lowest_empty_orbital": {"eV": 1.4, "percent_on_the_guest": 1}}}}, "DD-RSH-CAM": {"moments_and_shares": "Hirshfeld's and Voronoi's, in our DFT code", "nearest_atoms_of_the_replaced_atom_Å": {"Se": [2.39, 2.5, 2.5]}, "by_charge": {"0": {"is_settled": false, "nearest_atoms_Å": {"Se": [2.27, 2.35, 2.35]}, "guest_off_its_site_Å": 0.12, "largest_move_of_a_host_atom_Å": 0.1, "the_cell's_moment_μB": 0, "highest_filled_orbital": {"percent_on_the_guest": 1}, "lowest_empty_orbital": {"eV": 1.22, "percent_on_the_guest": 4}}, "-2": {"is_settled": false, "nearest_atoms_Å": {"Se": [2.28, 2.3], "As": [2.35]}, "guest_off_its_site_Å": 0.7, "largest_move_of_a_host_atom_Å": 0.77, "the_cell's_moment_μB": 0, "highest_filled_orbital": {"eV": -0.1, "percent_on_the_guest": 4}, "lowest_empty_orbital": {"eV": 1.34, "percent_on_the_guest": 1}}, "-4": {"is_settled": false, "nearest_atoms_Å": {"Se": [2.26, 2.31], "As": [2.35]}, "guest_off_its_site_Å": 0.71, "largest_move_of_a_host_atom_Å": 0.76, "the_cell's_moment_μB": 0, "highest_filled_orbital": {"eV": 0.08, "percent_on_the_guest": 0}, "lowest_empty_orbital": {"eV": 1.32, "percent_on_the_guest": 1}}}}}, "structure": {"host": {"relaxed_in": "r²SCAN+rVV10", "relaxed_by": "our DFT code", "cell": {"a": 13.681, "b": 3.733, "c": 9.505, "beta": 94.74}, "sites": [["As", "4i", 0.1153, 0, 0.4327], ["As", "4i", 0.2954, 0, 0.8623], ["Se", "4i", 0.131, 0, 0.966], ["Se", "4i", 0.2728, 0, 0.3345], ["Se", "4i", 0.4666, 0, 0.7111]], "starting_structure": "a measured one from the Crystallography Open Database"}, "defect_in_r²SCAN+rVV10": {"supercell_vectors_Å": [[-0.808, 0.0, 9.471], [6.841, -9.333, 0.016], [6.841, 9.333, 0.016]], "the_16_nearest_atoms_from_the_guest_by_charge_Å": {"0": [["Se", 2.17, 0.0, -0.72], ["Se", -0.95, 1.77, -1.24], ["Se", -0.95, -1.77, -1.24], ["Se", 1.39, 1.87, 2.35], ["Se", 1.39, -1.87, 2.35], ["As", -3.22, 0.0, 1.44], ["As", 1.5, -1.87, -2.67], ["As", 1.49, 1.87, -2.67], ["As", 0.04, 3.7, 0.14], ["As", 0.03, -3.7, 0.13], ["Se", -2.25, 1.86, 2.81], ["Se", -2.26, -1.86, 2.81], ["Se", 0.63, 0.0, -4.27], ["As", 3.62, -1.86, 1.47], ["As", 3.62, 1.86, 1.47], ["Se", 2.25, -3.72, -0.75]], "-2": [["Se", 2.1, 0.55, -0.73], ["Se", -1.03, -1.2, -1.68], ["As", 0.07, -2.35, 0.2], ["Se", -0.87, 2.72, -1.45], ["Se", 1.69, -1.22, 2.48], ["As", -3.02, 0.67, 1.36], ["As", 1.67, -1.24, -2.69], ["Se", -2.04, -1.23, 2.71], ["Se", 2.22, -2.97, -0.75], ["Se", 1.66, 2.49, 2.35], ["As", 1.46, 2.49, -2.59], ["Se", -1.97, 2.55, 2.71], ["As", 3.87, -1.22, 1.55], ["As", 0.05, 4.37, -0.02], ["Se", 0.8, 0.69, -4.35], ["As", -3.03, -3.12, 1.37]], "-4": [["Se", 2.09, 0.63, -0.63], ["Se", -1.0, -1.21, -1.7], ["As", 0.12, -2.34, 0.17], ["Se", 1.69, -1.25, 2.44], ["Se", -0.82, 2.81, -1.42], ["As", -3.02, 0.68, 1.29], ["As", 1.68, -1.19, -2.78], ["Se", -2.03, -1.23, 2.62], ["Se", 1.6, 2.52, 2.34], ["Se", 2.28, -2.95, -0.74], ["As", 1.54, 2.65, -2.41], ["Se", -1.93, 2.59, 2.62], ["As", 3.83, -1.22, 1.44], ["As", -0.22, 4.46, 0.17], ["Se", -4.27, -1.23, -0.72], ["Se", 0.85, 0.64, -4.39]]}}}, "notes": {"on all the methods": ["Charges from +2 to −4 were calculated, in a supercell of 50 atoms whose images lie 9.5 Å apart. There, at one mean-value k-point, away from Γ, VASP relaxed 106 defect structures with PBEsol, and then, with r²SCAN+rVV10, the best at each charge that the defect held. A relaxation stops, often at its first step in the second functional, once it is predicted to gain under 4 meV more in the first or 8 meV in the second (16 after its first step), and that gain is counted. One that runs out of steps may have up to 50 meV left. The size correction (after Kumagai and Oba) uses a static permittivity of 13 to 101 by axis. Of the structures in PBEsol, 40 began from random distortions on the reported site, at charges of 0, −2, −3 and −4, and twelve of these came to no usable end. Where PBEsol left other forms near the best there, the lowest few were relaxed in r²SCAN+rVV10 too. Last, six in PBEsol began from the best structure of a nearby charge. That stage, with its finds carried to nearby charges, lowered the first supercell's own state by 0.24 eV at −2 and 0.84 eV at −4. Since the first supercell's size can decide between close structures, three more of them, at charges of −2 and −4, were relaxed in r²SCAN+rVV10 in a larger one too. No clearly lower state came of that. Each of two sites of As had its own search through the charges. The numbers here are for the site As1, on which the defect costs least in r²SCAN+rVV10, to within 0.1 eV, in mid-gap.", "That near the conduction-band bottom, and at so high a charge, (−2/−4) may not lie in the gap at all, given the error of the correction for the cell's size.", "The levels on the other site are only for information, and are from r²SCAN+rVV10's energies in the first supercell, counted from HSE06's valence-band top. On As2 it costs 0.11 eV more in mid-gap, and has no level in the gap.", "An electron that might trap itself beside it wasn't sought.", "Only the nearest neighbours are listed, so longer bonds may be left out.", "An element's sites are numbered in the order in which the structure lists them.", "Every value leaves out spin–orbit coupling, which in r²SCAN+rVV10 hardly changes the host's gap.", "The host was relaxed with its symmetry kept. On a coarser k-mesh that both codes took, VASP's gap with the supercell's PAW files differs from our DFT code's in HSE06 by −0.013 eV (−1.2%), and in DD-RSH-CAM by +0.009 eV (+0.9%).", "DD-RSH-CAM's share of exact exchange comes from the electronic permittivity in r²SCAN, and wasn't made self-consistent. Fitted to the screening in the random-phase approximation on r²SCAN's bands, its inverse range is 1.22 Å⁻¹.", "The search can still miss a lower structure. In 91 settled defects of a random sample, twelve further random starting structures at each charge that they held lowered the least energy at some Fermi level by over 0.1 eV in 11, in r²SCAN's first supercell. The median of those falls was 0.4 eV (17% of the gap), and the largest 1.9 eV. Counting unstable charges too, 27 of 424 states fell by over 0.1 eV. This record's values include no such further random structures.", "At a charge of −2, the stage with random starts replaced the search's earlier state, for a gain of under 0.5 eV. That earlier state may not have gone on to any larger supercell or hybrid, where it could be the lower. ", "To scale any error here, 0.1 eV is 9.4% of this crystal's gap in HSE06. The tests and other runs of ours that the methods' notes cite mostly used earlier builds of the programs."], "on r²SCAN+rVV10": ["Aligned by the mean electrostatic potential, HSE06's valence-band top lies 0.15 eV below r²SCAN+rVV10's, and its conduction-band bottom 0.17 eV above r²SCAN+rVV10's, whose gap is 0.74 eV with the supercell's settings. Unless it is said below, a deep level stays put while those edges move, so its depth changes by that edge's shift.", "With r²SCAN+rVV10, VASP also relaxed the states that are stable or nearly so in a larger supercell, of 100 atoms whose images lie 13.7 Å apart, and corrected them likewise. That changed their energies by +0.05 eV at 0, +0.29 eV at −2, +0.35 eV at −3 and +0.39 eV at −4. In that cell they and the perfect crystal were last relaxed with four k-points in place of one, which by itself changed their energies by up to 0.07 eV, except that a state with a trapped or a widely spread carrier kept one, and takes that change from a state without it. The results include those changes, while the structures are the first cell's. Any other charge takes the change of the nearest one that was repeated. Counting from the valence-band top, the first cell alone gave (0/−2) unsettled at 0.77 eV; (−2/−4) at 0.91 eV.", "The level (0/−2) is where those two charges cross, but the charge −1 may be stable between them, since its hole might trap itself in so polar a crystal, and no distortion that would trap it was calculated. The charge of 0 may not be stable at all, since the state at a charge of −1 may lie lower. The level (−2/−4) takes more than one electron at once (negative U), and there the charge −3 lies 0.53 eV higher.", "At a charge of 0, it has 3 Se at 2.28 to 2.36 Å, where As had 3 Se at 2.42 to 2.52 Å. At a charge of −2, it has 2 Se at 2.30 Å and 1 As at 2.36 Å, where As had 3 Se at 2.42 to 2.52 Å (of which 1 Se is now 3.20 Å away), and lies 0.7 Å off the site, and one As atom has moved 0.8 Å towards the defect's site. At a charge of −4, it has 2 Se at 2.27 to 2.31 Å and 1 As at 2.35 Å, where As had 3 Se at 2.42 to 2.52 Å (of which 1 Se is now 3.25 Å away), and lies 0.7 Å off the site, and one As atom has moved 0.8 Å towards the defect's site.", "These further numbers aren't settled. With a calculated band mass of 0.57 free-electron masses, a hydrogen-like model would bind the hole at a charge of −1 by roughly 0.014 eV.", "With the Fermi level less than 0.08 eV below the conduction-band bottom its energy is below zero, so it would form until it had pushed the Fermi level back.", "The level (0/−2) lies inside r²SCAN's own conduction band, and would leave the gap if it moved with that edge to HSE06's. The level (−2/−4) lies inside r²SCAN's own conduction band, and would leave the gap if it moved with that edge to HSE06's. By this method, the last two electrons at a charge of −4 leave the spin as it was, and this P's bonds about as long. So they may be a pair that the perfect crystal would trap too, which wasn't calculated, and that charge may not be the defect's own.", "The chemical potentials rest on energies at 0 K in r²SCAN+rVV10, by our DFT code, of the elements, the host and any competing phases, each relaxed within its symmetry and searched for lower magnetic states in small cells. Those phases were picked from lists of known and predicted crystals by earlier calculations and learned potentials' estimates, so one may have been missed. Unmeasured cells that seem to be only the host with a little of the guest weren't counted.", "The potentials depend on a compound of which our lists have no measured structure. If it isn't really so stable, the defect would usually cost less."], "on HSE06": ["Our DFT code then relaxed the perfect cell and four of the defect's structures in HSE06, on the same lattice but without dispersion forces. The perfect cell's atoms moved by up to 0.03 Å, which gained 0.09 eV, and the defect's structures were given the same moves beforehand. The valence-band top and the gap of 1.02 eV are HSE06's by our DFT code for the crystal's own cell, whose atoms were relaxed likewise, but on a k-mesh and with its symmetry kept. That narrowed the gap by 0.04 eV.", "At each structure's end our DFT code searched for a lower electronic state, with the net spin free. The atoms were held in that search, so it can miss a state that is lower only once they have moved. For the states that count it found none more than 0.03 eV lower.", "With r²SCAN+rVV10, VASP also relaxed the states that are stable or nearly so in a larger supercell, of 100 atoms whose images lie 13.7 Å apart, and corrected them likewise. That changed their energies by +0.05 eV at 0, +0.29 eV at −2, +0.35 eV at −3 and +0.39 eV at −4. In that cell they and the perfect crystal were last relaxed with four k-points in place of one, which by itself changed their energies by up to 0.07 eV, except that a state with a trapped or a widely spread carrier kept one, and takes that change from a state without it. HSE06 wasn't run in that cell, and its energies at those charges are given the same changes. Any other charge takes the change of the nearest one that was repeated.", "As the Fermi level rises through the gap, the defect's charge seems to go from 0 to −2, then −4. (0/−2) isn't settled: at a charge of −1, its hole might trap itself in so polar a crystal, and no distortion that would trap it was calculated. Whatever that state's energy, the charges 0 and −2 cross 0.88 eV above the valence-band top and 0.14 eV below the conduction-band bottom. The charge of 0 may not be stable at all, since the state at a charge of −1 may lie lower. (−2/−4) lies 0.95 eV above the valence-band top and 0.08 eV below the conduction-band bottom. It takes more than one electron at once (negative U), and there the charge −3 lies 0.49 eV higher. No positive state was found to be stable in the gap.", "Counting from the valence-band top, the study from r²SCAN+rVV10's energies, in HSE06's gap of 1.06 eV on r²SCAN's structure, has (0/−2) unsettled at 0.90 eV; (−2/−4) at 0.96 eV.", "At a charge of 0, it has 3 Se at 2.27 to 2.35 Å, where As had 3 Se at 2.40 to 2.51 Å. At a charge of −2, it has 2 Se at 2.28 Å and 1 As at 2.34 Å, where As had 3 Se at 2.40 to 2.51 Å (of which 1 Se is now 3.25 Å away), and lies 0.7 Å off the site, and one As atom has moved 0.8 Å towards the defect's site. At a charge of −4, it has 2 Se at 2.26 to 2.30 Å and 1 As at 2.34 Å, where As had 3 Se at 2.40 to 2.51 Å (of which 1 Se is now 3.27 Å away), and lies 0.7 Å off the site, and one As atom has moved 0.8 Å towards the defect's site.", "The defect's own relaxation in HSE06 gained 0.01 eV at 0, 0.07 eV at −2, 0.04 eV at −3 and 0.07 eV at −4.", "The following capture's numbers are only for information, and aren't settled, since one of its two states isn't counted as stable. At a charge of −3 the defect can capture an electron from the conduction-band bottom, which frees 0.57 eV. Its luminescence isn't settled, since in one parabola the forces would account for under half of the relaxation within the cell (as where a bond forms or breaks, or more rarely where one k-point sets the two states' unlike orientations apart in energy), so these numbers are only for information. The atoms then move, by 18.1 amu^½ Å in mass-weighted distance, and give 0.92 eV to phonons, which is more than that, so it gives off no light. Of that relaxation, 0.10 eV is the correction for the cell's size, mostly for the ions' polarisation beyond it. The motion and its forces are only those within the cell. The two states' parabolas cross 0.03 eV up, which is the classical barrier to capture without light. Any error in HSE06's gap passes into these energies. This capture is at the level (−3/−4), 0.45 eV above the valence-band top and 0.57 eV below the conduction-band bottom. That isn't among the levels above, since the state at a charge of −3 misses being stable by 0.49 eV where it comes nearest. In that state, with one unpaired electron, it has 2 Se at 2.29 Å and 1 As at 2.37 Å, where As had 3 Se at 2.40 to 2.51 Å (of which 1 Se is now 3.22 Å away), and lies 0.7 Å off the site.", "In the study in r²SCAN, the last two electrons at a charge of −4 leave the spin as it was, and this P's bonds about as long. So they may be a pair that the perfect crystal would trap too, which wasn't calculated, and that charge may not be the defect's own."], "on DD-RSH-CAM": ["Our DFT code then relaxed the perfect cell and four of the defect's structures in DD-RSH-CAM, on the same lattice but without dispersion forces. The perfect cell's atoms moved by up to 0.02 Å, which gained 0.05 eV, and the defect's structures were given the same moves beforehand. The valence-band top and the gap of 0.94 eV are DD-RSH-CAM's by our DFT code for the crystal's own cell, whose atoms were relaxed likewise, but on a k-mesh and with its symmetry kept. That narrowed the gap by 0.02 eV. DD-RSH-CAM's share of exact exchange falls from 100% at short range to 6% at long range, which is the inverse of the crystal's electronic permittivity, and is half way between at 0.4 Å.", "At each structure's end our DFT code searched for a lower electronic state, with the net spin free. The atoms were held in that search, so it can miss a state that is lower only once they have moved. For the states that count it found none more than 0.03 eV lower.", "With r²SCAN+rVV10, VASP also relaxed the states that are stable or nearly so in a larger supercell, of 100 atoms whose images lie 13.7 Å apart, and corrected them likewise. That changed their energies by +0.05 eV at 0, +0.29 eV at −2, +0.35 eV at −3 and +0.39 eV at −4. In that cell they and the perfect crystal were last relaxed with four k-points in place of one, which by itself changed their energies by up to 0.07 eV, except that a state with a trapped or a widely spread carrier kept one, and takes that change from a state without it. DD-RSH-CAM wasn't run in that cell, and its energies at those charges are given the same changes. Any other charge takes the change of the nearest one that was repeated.", "As the Fermi level rises through the gap, the defect's charge seems to go from 0 to −2, then −4. (0/−2) isn't settled: at a charge of −1, its hole might trap itself in so polar a crystal, and no distortion that would trap it was calculated. Whatever that state's energy, the charges 0 and −2 cross 0.87 eV above the valence-band top and 0.06 eV below the conduction-band bottom. The charge of 0 may not be stable at all, since the state at a charge of −1 may lie lower. (−2/−4) lies 0.92 eV above the valence-band top and 0.02 eV below the conduction-band bottom. It takes more than one electron at once (negative U), and there the charge −3 lies 0.42 eV higher. No positive state was found to be stable in the gap.", "Counting from the valence-band top, the study from r²SCAN+rVV10's energies, in HSE06's gap of 1.1 eV, has (0/−2) unsettled at 0.90 eV; (−2/−4) at 0.96 eV. That puts (−2/−4) 0.11 eV below HSE06's conduction-band bottom.", "At a charge of 0, it has 3 Se at 2.27 to 2.35 Å, where As had 3 Se at 2.41 to 2.51 Å. At a charge of −2, it has 2 Se at 2.29 Å and 1 As at 2.35 Å, where As had 3 Se at 2.41 to 2.51 Å (of which 1 Se is now 3.22 Å away), and lies 0.7 Å off the site, and one As atom has moved 0.8 Å towards the defect's site. At a charge of −4, it has 2 Se at 2.26 to 2.31 Å and 1 As at 2.35 Å, where As had 3 Se at 2.41 to 2.51 Å (of which 1 Se is now 3.26 Å away), and lies 0.7 Å off the site, and one As atom has moved 0.8 Å towards the defect's site.", "The defect's own relaxation in DD-RSH-CAM gained 0.01 eV at 0, 0.03 eV at −2, 0.02 eV at −3 and 0.03 eV at −4.", "The following capture's numbers are only for information, and aren't settled, since one of its two states isn't counted as stable. At a charge of −4 the defect can capture a hole from the valence-band top, which frees 0.49 eV. Its luminescence isn't settled, since with the atoms held the charge of −3 didn't stay on the defect, so these numbers are only for information. The atoms then move, by 17.6 amu^½ Å in mass-weighted distance, and give 0.15 eV to phonons, so the emission peaks at 0.35 eV. By the forces that set off that motion, the phonons' mean energy is 19 meV, and so the Huang–Rhys factor is 7.8. That makes the band 0.12 eV wide at half its height in the cold, and 0.21 eV at 300 K. The two states' parabolas cross 0.20 eV up, which is the classical barrier to capture without light. Any error in DD-RSH-CAM's gap passes into these energies. This capture is at the level (−3/−4), 0.49 eV above the valence-band top and 0.44 eV below the conduction-band bottom. That isn't among the levels above, since the state at a charge of −3 misses being stable by 0.42 eV where it comes nearest. In that state, with one unpaired electron and 36% of the atoms' spin on three As and two Se, it has 2 Se at 2.30 Å and 1 As at 2.40 Å, where As had 3 Se at 2.41 to 2.51 Å (of which 1 Se is now 3.20 Å away), and lies 0.6 Å off the site.", "In the study in r²SCAN, the last two electrons at a charge of −4 leave the spin as it was, and this P's bonds about as long. So they may be a pair that the perfect crystal would trap too, which wasn't calculated, and that charge may not be the defect's own."]}, "run_times": ["HSE06 single point, with a search for lower states, in our DFT code, 2 runs (50 atoms): 188 to 231 s each on 8 vCPUs (AMD EPYC, Intel Xeon).", "HSE06 relaxation, with a search for lower states, in our DFT code, 6 runs (50 atoms): 121 to 766 s each on 8 vCPUs (AMD EPYC, Intel Xeon).", "HSE06 band edges of the host in our DFT code (10 atoms): 22 s on 16 vCPUs (AMD EPYC).", "HSE06 relaxation of the host's own cell in our DFT code (10 atoms): 69 s on 8 vCPUs (AMD EPYC).", "HSE06 band edges of the host in our DFT code (10 atoms): 39 s on 8 vCPUs (AMD EPYC).", "DD-RSH-CAM single point, with a search for lower states, in our DFT code, 2 runs (50 atoms): 186 to 253 s each on 8 vCPUs (AMD EPYC).", "DD-RSH-CAM relaxation, with a search for lower states, in our DFT code, 6 runs (50 atoms): 165 to 1,024 s each on 8 vCPUs (AMD EPYC, Intel Xeon).", "DD-RSH-CAM band edges of the host in our DFT code (10 atoms): 30 s on 16 vCPUs (AMD EPYC).", "DD-RSH-CAM relaxation of the host's own cell in our DFT code (10 atoms): 66 s on 8 vCPUs (AMD EPYC).", "DD-RSH-CAM band edges of the host in our DFT code (10 atoms): 181 s on 8 vCPUs (Intel Xeon).", "HSE06 single point of a reference in our DFT code, 2 runs (2 to 4 atoms): 9 to 28 s each on 8 vCPUs (AMD EPYC).", "r²SCAN+rVV10 single point, with a search for lower states, in our DFT code, 4 runs (50 atoms): 43 to 77 s each on 8 vCPUs (AMD EPYC, Intel Xeon).", "r²SCAN+rVV10 single point of a reference in our DFT code, 2 runs (2 to 4 atoms): 7 to 10 s each on 8 vCPUs (Intel Xeon)."]}